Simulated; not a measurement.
{"formula": "MgMnIrO6", "space_group": "P-31c", "property": "magnetic ground state among collinear orders", "method": {"name": "r²SCAN+U (U = 1.7 eV on Mn)", "program": "dft", "known_error": "On oxides and halides with a U in our tests, it told rightly whether a magnet has a net moment or is an antiferromagnet in 158 of 184, missed measured ordered moments by 0.3 μB on average, and gave an order to 10 of 11 that really have none. Its competing phases and elements may have used any of our builds. Put on one zero, their energies agreed within 0.13 meV per atom in nine of ten, but about one magnetic run in fifty ended in another state."}, "notes": ["The moments are spins alone, and a site's is that within a sphere whose radius is about 0.4 of its atom's shortest bond. That holds only a third to three quarters of a 4d or 5d ion's spin.", "The values with spin–orbit coupling rest on a further run, with no atom moved and the spins started along c. All the others leave it out.", "The magnetic orders were compared without spin–orbit coupling, which is strong on Ir, and can change which is lowest."], "caution": "Some of these results are doubtful; see the notes after them.", "values": {"magnetic_order": "antiferromagnetic", "kind_of_order_is_decided_in_this_method": true, "net_moment_μB_per_formula_unit": 0.0, "site_moments_μB": {"Mn": [2.62, -2.62], "Ir": [0.83, -0.83], "O": [0.17, -0.17, 0.13, -0.13]}, "with_spin_orbit": {"sizes_of_spin_moments_μB": {"Mn": 2.63, "Ir": 0.71, "O": 0.14}}, "without_it_on_the_same_k_points": {"sizes_of_spin_moments_μB": {"Mn": 2.62, "Ir": 0.83, "O": 0.16}}, "list_of_orders": [{"order": "the ground state's order (spins opposed in none of the Mn–Mn pairs at 4.19 Å and 2/3 at 4.93 Å)", "energy_meV_per_magnetic_atom": -12.9}, {"order": "parallel spins on Mn with Ir opposed", "energy_meV_per_magnetic_atom": 0}, {"order": "spins opposed in all of the Mn–Mn pairs at 4.19 Å and 2/3 at 4.93 Å", "energy_meV_per_magnetic_atom": 3.9}, {"order": "spins opposed in all of the Mn–Mn pairs at 4.19 Å and none at 4.93 Å", "energy_meV_per_magnetic_atom": 9.5}]}, "structure": {"cell": {"a": 4.924, "c": 8.412}, "sites": [["Mg", "2c", "1/3", "2/3", 0.25], ["Mn", "2b", 0, 0, 0], ["Ir", "2d", "2/3", "1/3", 0.25], ["O", "12i", 0.0143, 0.3364, 0.6223]], "relaxed_in": "r²SCAN+U (U = 1.7 eV on Mn)", "starting_structure": "a calculated one from the Alexandria database"}, "ground_state": {"method": "r²SCAN+U", "program": "dft", "energy_above_hull_meV_per_atom": 152}, "notes_on_the_results": {"notes": ["By their coarse meshes of k-points, the list's energies can be several meV off.", "Spins are opposed in 2/3 of the Ir–Mn pairs at 3.54 Å and in none of the Mn–Mn pairs at 4.21 Å. The spins form alternating (110) layers, 2.5 Å apart.", "This is the lowest state found from 19 collinear starts. The list's distances and energies, per Mn or Ir atom, are from rougher runs with fewer k-points, on the structure relaxed from parallel spins. With the two compared states relaxed and with the full k-points, this state lies 15.9 meV per Mn or Ir atom below the state whose large Mn spins are parallel. The list leaves out further states, from +17.1 up.", "By our own fit to the orders' energies, the couplings compete. So a non-collinear order, which this search leaves out, may be lower.", "In its magnetic order, a distortion shifts atoms by up to 0.01 Å, which is averaged out in the structure that is given.", "The electrons with a U may settle in several states, and this is the lowest that a search found in this cell.", "The crystal comes out as a metal with its U, which suits insulators: a U favours moments, and an order of charges or orbitals that would open a gap can be missed.", "Spin–orbit coupling takes the ground state's density of states at the Fermi level from 0.14 to 0.26 per eV per atom."]}}